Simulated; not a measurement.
{"formula": "In2TiO5", "space_group": "Pnma", "property": "lattice thermal conductivity", "of": {"temperature_K": 300}, "method": {"name": "the phonons' Boltzmann equation with three-phonon, four-phonon and isotope scattering, and wave-like tunnelling between branches, on forces from r²SCAN", "program": "The DFT code, phono3py 4.13 and FourPhonon 1.3, with our own scripts for the force constants", "known_error": "In our test of r²SCAN near 300 K on 44 crystals that are bonded in three dimensions, it lay typically 13% above single crystals' measured values and 50% above polycrystals', and one in ten was off by a factor of 2."}, "notes": ["The crystal is taken as perfectly ordered, and any mixing of its elements on one kind of site, as in a solid solution, would usually lower the conductivity, and greatly if their masses differ widely.", "The conductivity is a mean over directions, for the perfect lattice as it is at 0 K, whether or not that survives to this temperature.", "The force constants were fitted to the forces in 46 randomly displaced supercells, with Born charges found by perturbation theory with r²SCAN.", "The strongest bonds set the cubic forces' share, which says little of a loosely held atom.", "The carriers' medians are weighted by the heat that each mode carries, and that of the free path needn't be the product of the other two. These medians follow whichever modes still carry the heat, so more scattering can raise them.", "Branches are counted from the lowest at each wavevector.", "The phonons' mesh has 165 wavevectors, and a listed mode's share of the heat is that of all its equivalent wavevectors together. The modes nearest Γ also stand for the longer waves that the mesh misses, so their shares, and those of the lowest frequencies, depend on the mesh.", "Tunnelling between branches is in the conductivity, and is left out of the shares of the heat and of the medians. Tunnelling isn't calculated again for any figure in grains, with one isotope or without four-phonon scattering.", "The grains' walls are taken to scatter every phonon.", "Wavevectors q are in the reciprocal axes of the conventional cell.", "The remaining notes are on the crystal's structure and ground state.", "The gap in r²SCAN is typically 20 to 30% too narrow, by our tests."], "values": {"conductivity_W_per_m_K": 5.2, "conductivity_by_axis_W_per_m_K": {"a": 5.3, "b": 5.9, "c": 4.5}, "isotopically_pure_conductivity_W_per_m_K": 5.2, "conductivity_in_100_nm_grains_W_per_m_K": 3.5, "lattice_thermal_diffusivity_mm2_per_s": 1.9, "isochoric_heat_capacity_MJ_per_m3_K": 2.7, "heat_carriers": {"median_free_path_nm": 50, "median_speed_km_per_s": 3.3, "median_lifetime_ps": 13, "percent_of_heat_capacity_that_carries_half_the_heat": 0.34}, "frequency_below_which_heat_is_carried_cm-1": {"50%": 60, "90%": 196}, "percent_of_heat_by_frequency_cm-1": {"0 to 50": 42, "50 to 100": 33, "100 to 150": 10, "150 to 200": 5, "200 to 250": 2, "250 to 300": 1, "300 to 350": 1, "350 to 400": 1, "over 400": 5}, "percent_of_heat_by_branch": {"1": 21, "2": 21, "3": 17, "4": 3, "5": 10, "6": 1, "7 to 96": 27}, "modes_that_carry_the_most_heat": [{"branch": 3, "at": "q = (0, 0, 1/3)", "equivalent_wavevectors": 2, "frequency_cm-1": 49, "speed_km_per_s": 6.3, "lifetime_ps": 37, "percent_of_heat": 7.3}, {"branch": 2, "at": "q = (1/5, 0, 0)", "equivalent_wavevectors": 2, "frequency_cm-1": 34, "speed_km_per_s": 3.5, "lifetime_ps": 92, "percent_of_heat": 6.9}, {"branch": 1, "at": "q = (0, 1/11, 0)", "equivalent_wavevectors": 2, "frequency_cm-1": 31, "speed_km_per_s": 3.4, "lifetime_ps": 77, "percent_of_heat": 5.2}, {"branch": 3, "at": "q = (1/5, 0, 0)", "equivalent_wavevectors": 2, "frequency_cm-1": 58, "speed_km_per_s": 6.0, "lifetime_ps": 18, "percent_of_heat": 3.9}, {"branch": 5, "at": "q = (1/5, 1/11, 0)", "equivalent_wavevectors": 4, "frequency_cm-1": 82, "speed_km_per_s": 5.5, "lifetime_ps": 13, "percent_of_heat": 3.8}, {"branch": 1, "at": "q = (1/5, 0, 1/3)", "equivalent_wavevectors": 4, "frequency_cm-1": 39, "speed_km_per_s": 3.0, "lifetime_ps": 35, "percent_of_heat": 3.2}, {"branch": 2, "at": "q = (1/5, 0, 1/3)", "equivalent_wavevectors": 4, "frequency_cm-1": 42, "speed_km_per_s": 3.3, "lifetime_ps": 27, "percent_of_heat": 2.9}, {"branch": 5, "at": "q = (0, 1/11, 1/3)", "equivalent_wavevectors": 4, "frequency_cm-1": 76, "speed_km_per_s": 5.7, "lifetime_ps": 9.4, "percent_of_heat": 2.9}], "heat_capacity_weighted_anharmonic_linewidth_percent_of_frequency": 3.5, "cubic_forces_at_classical_thermal_displacements_percent_of_harmonic": 15, "four_phonon_percent_of_heat_carrying_phonons_scattering": 6, "tunnelling_percent_of_conductivity": 15}, "structure": {"cell": {"a": 7.277, "b": 3.5, "c": 14.955}, "sites": [["In", "4c", 0.0999, 0.25, 0.0835], ["In", "4c", 0.1725, 0.25, 0.7395], ["Ti", "4c", 0.1088, 0.25, 0.4222], ["O", "4c", 0.2411, 0.25, 0.3195], ["O", "4c", 0.3464, 0.25, 0.4957], ["O", "4c", 0.3714, 0.25, 0.1487], ["O", "4c", 0.4264, 0.25, 0.9545], ["O", "4c", 0.4391, 0.25, 0.6756]], "relaxed_in": "r²SCAN", "starting_structure": "a calculated one from the Materials Project"}, "ground_state": {"method": "r²SCAN", "program": "dft", "energy_above_hull_meV_per_atom": 0, "magnetic_order": "none"}, "notes_on_the_results": {"notes": ["The conductivity would be 6% higher without four-phonon scattering, and unchanged in the relaxation-time approximation.", "Our own correction for the longest sound waves, which phono3py's mesh samples poorly, gives 19% of the conductivity.", "A separate calculation of its harmonic spectrum, by frozen waves, found no imaginary mode at its own wavevectors."]}, "run_times": {"this_property": ["Drawing of randomly displaced supercells: 3 s on 4 vCPUs (AMD EPYC).", "r²SCAN single point, 50 runs: from 11 s (128 atoms, 2 k-points) to 34 s (160 atoms, 4 k-points) on 16 vCPUs (AMD EPYC), summing to 16 min.", "r²SCAN DFPT permittivity and Born charges with their ground state (32 atoms, 42 k-points, 42-point k-mesh for the density and further k-points of its own for the field's response): 39 s on 16 vCPUs (AMD EPYC).", "phono3py and FourPhonon, phonon Boltzmann transport with three-phonon scattering and randomly sampled four-phonon processes, after a fit of force constants to given forces (32 atoms, 165 three-phonon q-points): 5.9 min on 16 vCPUs (AMD EPYC).", "Together these used 6.0 vCPU-hours."]}}